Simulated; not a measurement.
{"material": "amorphous N₂₉H₂₇C₂₃Si₂₁ at 2.923 g/cm³", "family": "covalent amorphous films", "design": {"base": "Si", "second": "N", "second_percent": 29, "third": "H", "third_percent": 27, "fourth": "C", "fourth_percent": 23, "packing": 105}, "nominal_atomic_percent": {"C": 23.0, "H": 27.0, "N": 29.0, "Si": 21.0}, "method": "One cell of this glass, which learned potentials quenched from the melt and DFT then relaxed. One cell's values scatter about the glass's. Springs hindered gas molecules from forming while it was hot, and where there is Si they also hinder any O from bonding to C or H. The density is an input. So fast a quench leaves far more dangling bonds than a real film has, and the composition may really crystallise or unmix. VASP then calculated the cells in r²SCAN+rVV10 at one k-point, without spin. A cell counts as relaxed if no force is over 0.15 eV/Å. A learned potential proposes how the ions follow a strain or a field, and directions in which it slides are pinned. That can leave one cell's modulus a fifth too high. The moduli are Voigt's averages, an upper bound. Neighbours are counted within 0.4 Å of the sum of their covalent radii but not across four-membered rings, and their means are over the atoms other than hydrogen. The mean bond length averages each kind of bond's median, and leaves out bonds to hydrogen. The formation energy is from the elements' crystals and molecules, whose runs had their own cutoff and k-meshes, with no correction. The electrons' responses are plain r²SCAN's. The spectrum is of independent electrons on a finer mesh, with the empty bands raised by HSE06's shift. The index is at 633 nm, from ε∞ in a finite field, with that spectrum's dispersion. A defect's absorption can pull a cell's index below √ε∞.", "check_against_measurements": {"summary": "Against measurements on deposited films, at their measured densities, this method's mean error, and its root-mean-square error in a change, were: Young's modulus 15% high and 31% (9 cases, and 4 with no value); index 31% high and 76% (10 cases, and 7 with no value); dielectric constant κ 4% low and 23% (13 cases, and 1 with no value). Over amorphous materials of all sorts, they were 1% high and 2% for 50 bond lengths, and 1% high and 13% for 53 coordination numbers. The index did no better than predicting no change. No formation energy or thermal conductivity was compared.", "properties": {"Young's modulus": {"bar": "missed, with an error in a change of 31%, against a bar of 22% and 143% for predicting no change", "least_change_taken_as_resolved": "37%"}, "dielectric constant κ": {"bar": "missed, with an error in a change of 23%, against a bar of 15% and 40% for predicting no change", "least_change_taken_as_resolved": "27%"}, "mean bond length": {"bar": "missed, with an error in a change of 2.7% among films, against a bar of 2% and 22% for predicting no change", "least_change_taken_as_resolved": "4%"}, "mean coordination number": {"bar": "missed, with an error in a change of 13% (15% among films), against a bar of 10% and 69% for predicting no change", "least_change_taken_as_resolved": "17%"}}, "failed": {"refractive index": "an error in a change of 76%, against a bar of 3.5% and 18% for predicting no change"}}, "atoms_in_the_cell": {"C": 28, "H": 33, "N": 35, "Si": 26}, "density_g_per_cm3": 2.923, "youngs_modulus_gpa": 271.854, "mean_coordination": 3.584, "mean_bond_length_angstrom": 1.684, "formation_energy_ev_per_atom": -0.377, "pressure_gpa": 16.077, "static_dielectric_constant": 7.244, "refractive_index": 2.12, "bulk_modulus_gpa": 207.905, "shear_modulus_gpa": 106.022, "electronic_dielectric_constant": 4.328, "hse06_gap_between_levels_at_gamma_ev": 2.554, "failures": [], "structure_from_the_learned_potential": {"cubic_cell_side_angstrom": 9.667, "positions_angstrom": {"C": [[4.482, 3.326, 0.268], [6.738, 3.515, 4.709], [9.588, 2.807, 1.672], [5.799, 5.91, 1.302], [6.08, 4.843, 2.088], [7.848, 6.34, 2.369], [0.778, 2.023, 0.827], [7.268, 5.026, 2.776], [6.108, 2.185, 4.466], [6.909, 6.913, 1.328], [6.393, 8.032, 3.965], [8.502, 7.012, 6.544], [7.532, 8.025, 4.809], [4.332, 4.816, 4.693], [4.88, 2.063, 3.561], [9.014, 2.719, 6.031], [8.59, 5.182, 4.785], [0.694, 0.425, 1.121], [9.635, 7.79, 5.893], [8.598, 2.178, 2.536], [6.565, 8.967, 2.842], [5.233, 5.998, 4.846], [8.177, 5.546, 6.194], [8.987, 8.304, 4.556], [5.277, 7.129, 3.906], [7.475, 1.95, 1.538], [6.25, 8.29, 1.549], [7.488, 4.476, 4.026]], "H": [[8.841, 6.09, 4.271], [4.015, 2.464, 4.066], [4.952, 2.542, 2.596], [5.422, 3.192, 0.796], [8.396, 3.268, 5.347], [5.934, 0.168, 2.951], [9.494, 4.594, 4.677], [8.314, 2.834, 3.334], [6.652, 3.783, 5.741], [6.604, 8.983, 0.825], [7.592, 9.333, 2.831], [9.408, 0.263, 1.637], [9.406, 7.863, 3.657], [6.549, 1.717, 2.044], [1.057, 9.376, 6.657], [7.329, 2.833, 0.916], [4.896, 4.111, 4.109], [5.365, 4.114, 2.388], [9.131, 9.378, 4.451], [7.095, 5.631, 6.061], [7.767, 1.133, 0.886], [6.045, 1.25, 0.422], [8.821, 4.529, 2.14], [4.626, 1.028, 3.363], [6.885, 1.499, 4.103], [8.746, 7.078, 7.576], [7.822, 6.95, 3.238], [1.024, 6.374, 2.004], [8.923, 1.253, 2.983], [9.571, 0.764, 5.765], [6.236, 5.609, 4.723], [8.889, 6.365, 2.071], [4.268, 4.367, 5.682]], "N": [[6.752, 3.339, 7.81], [2.141, 8.851, 3.76], [0.188, 8.897, 6.861], [9.568, 4.133, 1.56], [2.753, 7.949, 6.214], [5.118, 6.626, 6.11], [6.944, 5.932, 8.46], [2.771, 4.234, 2.347], [2.111, 1.638, 3.054], [9.525, 6.579, 9.571], [1.69, 7.105, 1.748], [2.542, 7.23, 8.715], [1.736, 3.544, 4.93], [4.401, 2.374, 6.957], [3.079, 0.316, 8.249], [8.868, 1.366, 8.409], [2.077, 4.838, 9.58], [9.27, 4.036, 8.603], [0.726, 9.199, 9.626], [3.403, 9.234, 1.271], [3.542, 2.25, 0.651], [4.187, 7.379, 3.125], [7.759, 8.629, 8.812], [7.368, 7.85, 6.13], [1.519, 5.414, 6.871], [5.507, 0.751, 9.397], [6.719, 0.725, 6.936], [1.82, 6.149, 4.255], [4.74, 9.528, 5.499], [4.286, 5.073, 7.952], [4.543, 6.269, 0.807], [9.581, 1.621, 5.218], [5.147, 8.137, 7.9], [2.424, 0.993, 5.684], [1.684, 2.723, 7.655]], "Si": [[3.513, 4.838, 0.891], [0.408, 2.486, 8.752], [3.078, 9.232, 5.146], [2.877, 1.635, 7.174], [7.83, 7.034, 9.43], [3.853, 0.708, 0.063], [3.316, 8.38, 7.768], [2.475, 7.289, 3.246], [7.786, 2.023, 7.284], [2.648, 4.661, 4.028], [5.661, 8.201, 6.074], [0.385, 4.972, 0.095], [5.427, 6.311, 7.744], [9.234, 9.388, 8.377], [4.474, 7.913, 1.518], [0.961, 3.786, 6.465], [7.859, 4.639, 7.785], [2.09, 0.103, 2.333], [6.327, 9.417, 8.329], [5.012, 3.464, 8.139], [2.638, 5.575, 8.147], [1.274, 7.603, 0.146], [2.312, 2.682, 1.748], [5.439, 1.364, 5.987], [1.5, 1.914, 4.612], [1.526, 6.779, 5.823]]}}, "structure_relaxed_by_dft": {"cubic_cell_side_angstrom": 9.667, "positions_angstrom": {"C": [[4.517, 3.315, 0.278], [6.749, 3.458, 4.675], [9.649, 2.847, 1.726], [5.722, 5.91, 1.36], [5.911, 4.888, 2.179], [7.777, 6.263, 2.382], [0.81, 1.995, 0.847], [7.31, 4.825, 2.597], [6.11, 2.125, 4.424], [6.878, 6.863, 1.324], [6.541, 8.158, 3.875], [8.385, 7.06, 6.487], [7.551, 8.308, 4.789], [4.321, 4.856, 4.735], [4.933, 1.97, 3.481], [9.069, 2.795, 6.068], [8.507, 5.204, 4.758], [0.687, 0.427, 1.125], [9.584, 7.808, 5.892], [8.625, 2.167, 2.53], [6.751, 8.961, 2.671], [5.316, 5.986, 4.823], [8.139, 5.577, 6.177], [9.03, 8.4, 4.559], [5.249, 7.376, 4.148], [7.551, 1.94, 1.472], [6.25, 8.244, 1.487], [7.459, 4.402, 4.011]], "H": [[8.693, 6.125, 4.235], [4.04, 2.372, 3.942], [5.037, 2.458, 2.521], [5.452, 3.224, 0.833], [8.522, 3.389, 5.391], [6.288, 0.27, 2.752], [9.453, 4.675, 4.609], [8.298, 2.782, 3.347], [6.776, 3.655, 5.734], [6.479, 8.879, 0.668], [7.831, 9.156, 2.576], [9.409, 0.273, 1.65], [9.335, 7.822, 3.681], [6.576, 1.909, 1.935], [1.048, 9.374, 6.657], [7.545, 2.727, 0.713], [4.894, 3.979, 4.441], [5.161, 4.223, 2.552], [9.393, 9.402, 4.384], [7.047, 5.579, 6.113], [7.736, 1.002, 0.954], [6.092, 1.402, 0.135], [7.868, 4.196, 1.925], [4.715, 0.921, 3.286], [6.918, 1.43, 4.144], [8.587, 7.137, 7.531], [7.586, 6.811, 3.284], [0.888, 6.584, 2.126], [8.932, 1.227, 2.971], [9.539, 0.815, 5.779], [6.272, 5.573, 4.528], [8.836, 6.31, 2.168], [4.067, 4.635, 5.774]], "N": [[6.77, 3.38, 7.817], [2.115, 8.891, 3.809], [0.195, 8.874, 6.887], [0.089, 4.141, 1.706], [2.784, 7.918, 6.208], [5.351, 6.398, 6.19], [6.964, 5.913, 8.521], [2.82, 4.219, 2.34], [2.108, 1.644, 3.061], [9.532, 6.57, 9.63], [1.658, 7.171, 1.796], [2.508, 7.239, 8.715], [1.768, 3.557, 4.923], [4.408, 2.401, 6.953], [3.078, 0.316, 8.257], [8.903, 1.377, 8.389], [2.087, 4.851, 9.593], [9.25, 4.049, 8.727], [0.718, 9.2, 9.633], [3.406, 9.235, 1.28], [3.588, 2.235, 0.663], [4.178, 7.468, 3.185], [7.767, 8.618, 8.817], [7.296, 7.99, 6.095], [1.511, 5.426, 6.878], [5.531, 0.699, 9.345], [6.751, 0.794, 6.947], [1.821, 6.156, 4.259], [4.704, 9.568, 5.614], [4.253, 5.072, 8.015], [4.483, 6.306, 0.802], [9.568, 1.673, 5.234], [5.11, 8.084, 7.931], [2.391, 1.009, 5.719], [1.716, 2.759, 7.692]], "Si": [[3.529, 4.841, 0.871], [0.419, 2.513, 8.793], [3.079, 9.262, 5.181], [2.891, 1.651, 7.195], [7.854, 7.019, 9.467], [3.889, 0.693, 0.066], [3.325, 8.372, 7.782], [2.497, 7.329, 3.287], [7.808, 2.065, 7.296], [2.67, 4.677, 3.999], [5.507, 8.046, 5.885], [0.412, 4.956, 0.243], [5.442, 6.288, 7.823], [9.228, 9.392, 8.383], [4.473, 7.901, 1.581], [1.02, 3.802, 6.469], [7.905, 4.674, 7.816], [2.082, 0.092, 2.349], [6.338, 9.36, 8.228], [5.027, 3.481, 8.134], [2.62, 5.586, 8.168], [1.265, 7.605, 0.172], [2.333, 2.683, 1.739], [5.456, 1.374, 5.995], [1.5, 1.925, 4.614], [1.502, 6.787, 5.822]]}}, "run_times": ["melt and quenches on learned NEPs in LAMMPS, and an anneal on PET-MAD-S 1.6, 6 runs (121 to 122 atoms): 5,522 to 7,152 s each on 4 vCPUs (AMD EPYC, Intel Xeon).", "r²SCAN+rVV10 relaxation in VASP, 6 runs (121 to 122 atoms): 237 to 1,025 s each on 16 vCPUs (AMD EPYC, Intel Xeon).", "r²SCAN response to a field in VASP, 4 runs (121 to 122 atoms): 330 to 872 s each on 16 vCPUs (AMD EPYC, Intel Xeon).", "r²SCAN+rVV10 force constants in VASP, 4 runs (121 to 122 atoms): 403 to 1,069 s each on 16 vCPUs (AMD EPYC, Intel Xeon).", "r²SCAN+rVV10 elastic constants in VASP, 6 runs (121 to 122 atoms): 514 to 861 s each on 16 vCPUs (AMD EPYC, Intel Xeon).", "HSE06 levels in VASP, 4 runs (121 to 122 atoms): 68 to 99 s each on 16 vCPUs (AMD EPYC, Intel Xeon).", "r²SCAN optical spectrum in VASP, 4 runs (121 to 122 atoms): 253 to 351 s each on 16 vCPUs (AMD EPYC, Intel Xeon)."]}